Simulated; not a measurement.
{"formula": "La4NiSe3", "space_group": "P2/c", "property": "band gap", "method": {"name": "HSE06, without phonons or spin–orbit coupling", "program": "dft", "known_error": "In our tests HSE06 closed several narrow gaps, of up to 0.3 eV, and an optical one of 0.75 eV. A zero can also be false where the real crystal has a lower symmetry."}, "notes": ["The calculation keeps the crystal's symmetry, so it could miss a gap that needs orbitals or charges to order, or atoms to pair."], "structure": {"cell": {"a": 7.469, "b": 8.646, "c": 7.258, "beta": 108.28}, "sites": [["La", "4g", 0.2255, 0.1186, 0.0173], ["La", "4g", 0.2455, 0.3661, 0.4951], ["Ni", "2e", 0, 0.1266, 0.25], ["Se", "2e", 0, 0.6223, 0.25], ["Se", "2f", 0.5, 0.38, 0.25], ["Se", "2f", 0.5, 0.8738, 0.25]], "relaxed_in": "r²SCAN+rVV10", "starting_structure": "a calculated one from the Alexandria database"}, "values": {"band_gap_eV": 0.0}, "ground_state": {"method": "r²SCAN+rVV10", "program": "dft", "energy_above_hull_meV_per_atom": 43, "band_gap_eV": 0.0, "magnetic_order": "none"}, "run_times": {"this_property": ["HSE06 single point with band energies (16 atoms, 40 k-points, bands at 14 k-points): 45 s on 32 vCPUs (AMD EPYC).", "HSE06 single point (16 atoms, 40 k-points): 27 s on 32 vCPUs (AMD EPYC).", "Together these used 38 vCPU-minutes."]}}